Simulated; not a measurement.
{"formula": "Ba2CaAlSi2", "space_group": "Ibam", "property": "magnetic moments under pressure", "method": {"name": "r²SCAN, from cells of slightly less and more volume with the shape and atoms relaxed, at 0 K", "program": "dft", "known_error": "In our tests of r²SCAN on three strongly magnetic metals, the net moment's fall with pressure was within 12% of the measured one in two of them, but three times too small in YFe₂, and in 29 crystals whose d ln m/d ln V was 1 or more, another meta-GGA found no magnetic order in half, and typically differed by a factor of two in the rest."}, "caution": "Some of these results are doubtful; see the notes after them.", "values": {"log_moment_slope_with_log_volume": 2.81, "hydrostatic_bulk_modulus_GPa": 30.0}, "structure": {"cell": {"a": 7.041, "b": 14.939, "c": 6.822}, "sites": [["Ba", "8j", 0.2173, 0.3229, 0], ["Ca", "4a", 0, 0, 0.25], ["Al", "4b", 0.5, 0, 0.25], ["Si", "8j", 0.2115, 0.59, 0]], "relaxed_in": "r²SCAN", "starting_structure": "a calculated one from the Alexandria database"}, "ground_state": {"method": "r²SCAN", "program": "dft", "energy_above_hull_meV_per_atom": 72, "magnetic_order": "ferromagnetic", "kind_of_order_is_decided_in_this_method": false}, "notes_on_the_results": {"notes": ["With 2% less and more volume (steps of 0.02 in ln V), and the shape and atoms relaxed, in the same magnetic order, the pressure changes by +0.63 and −0.56 GPa, which is a bulk modulus of 30.0 GPa. Each 1% of volume changes a by 0.53%, b by 0.17% and c by 0.30%.", "The integral of the spin density's size, which is 0.15 μB per atom, changes by −6.01% when squeezed and by +5.23% when stretched, so d ln m/d ln V is 2.81. The net moment changes by −0.044 and +0.036 μB per formula unit.", "Its elastic constants didn't settle whether the structure is mechanically stable, and these results are for it with its symmetry kept.", "The remaining notes are on the crystal's structure and ground state.", "The magnetic order is undecided, since a rougher run with opposed spins, which are slight within the atomic spheres, ended near or below parallel spins and wasn't followed up. DFT often gives a metal weak moments that the real one lacks, so this one's may not be real."]}, "run_times": {"this_property": ["r²SCAN relaxation in a fixed cell, 8 runs (12 atoms, 256 k-points, spin-polarised): from 23 s (3 steps) to 91 s (4 steps) on 16 vCPUs, summing to 7.3 min."]}}